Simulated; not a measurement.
{"formula": "GdBO3", "space_group": "C2/c", "property": "magnetic ordering temperature, exchange couplings and magnons", "method": {"name": "r²SCAN fit to collinear orders' energies, with a classical Monte Carlo", "program": "The DFT code and UppASD 6.0.2", "known_error": "Our tests had too few crystals with such spins to give its error."}, "notes": ["These values belong to the calculated collinear order, which may well not be the real one, and another order would have others.", "The couplings are from the energies of collinear orders, with the relaxed crystal held. 23 runs were made, in cells of up to 60 atoms. The k-meshes have 18 to 30 points.", "The model leaves out anisotropy, which can hold a collinear order against a small gain.", "The Curie–Weiss temperature is much rougher than an ordering temperature, and can have the wrong sign where couplings compete.", "A coupling's neighbours are the number of such pairs that an atom of its first site has, on average.", "With the same couplings, quantum spins S would have mean-field and Curie–Weiss temperatures (S + 1)/S times as large as these classical ones.", "The model leaves out the spins' dipolar energy, which matters where they order at a few kelvin.", "An element's sites are numbered as they come in the structure.", "The remaining notes are on the crystal's structure and ground state.", "The gap in r²SCAN is typically 20 to 30% too narrow, by our tests.", "r²SCAN can choose the wrong magnetic order, or give one to a crystal that really has none."], "caution": "Some of these results are doubtful; see the notes after them.", "values": {"neel_temperature_K": null, "mean_field_temperature_K": null, "curie_weiss_temperature_K": -9.0, "model_keeps_the_order": false, "magnon_bandwidth_meV": null, "mean_spins_with_what_they_induce_μB": {"Gd1": 7.0, "Gd2": 7.0}, "chief_couplings": [{"pair": "Gd2–Gd2", "distance_Å": 3.77, "neighbours": 1, "spins": "opposed", "J_meV": -0.45}, {"pair": "Gd2–Gd2", "distance_Å": 3.79, "neighbours": 1, "spins": "opposed", "J_meV": -0.41}, {"pair": "Gd2–Gd2", "distance_Å": 3.94, "neighbours": 1, "spins": "opposed", "J_meV": -0.32}, {"pair": "Gd2–Gd2", "distance_Å": 4.44, "neighbours": 1, "spins": "opposed", "J_meV": -0.04}, {"pair": "Gd2–Gd2", "distance_Å": 5.82, "neighbours": 2, "spins": "parallel", "J_meV": 0.0}, {"pair": "Gd2–Gd2", "distance_Å": 5.88, "neighbours": 2, "spins": "opposed", "J_meV": 0.0}, {"pair": "Gd2–Gd2", "distance_Å": 5.9, "neighbours": 3, "spins": "33% opposed", "J_meV": 0.0}, {"pair": "Gd1–Gd2", "distance_Å": 3.78, "neighbours": 2, "spins": "half opposed", "J_meV": -0.37}, {"pair": "Gd1–Gd2", "distance_Å": 3.86, "neighbours": 4, "spins": "half opposed", "J_meV": -0.34}, {"pair": "Gd1–Gd2", "distance_Å": 4.46, "neighbours": 2, "spins": "half opposed", "J_meV": -0.05}, {"pair": "Gd1–Gd2", "distance_Å": 5.83, "neighbours": 2, "spins": "half opposed", "J_meV": 0.0}, {"pair": "Gd1–Gd2", "distance_Å": 5.87, "neighbours": 2, "spins": "half opposed", "J_meV": -0.01}, {"pair": "Gd1–Gd1", "distance_Å": 5.87, "neighbours": 4, "spins": "opposed", "J_meV": -0.01}, {"pair": "Gd1–Gd1", "distance_Å": 5.89, "neighbours": 2, "spins": "opposed", "J_meV": 0.0}]}, "structure": {"cell": {"a": 11.48, "b": 6.638, "c": 9.675, "beta": 112.89}, "sites": [["Gd", "4c", 0.25, 0.25, 0], ["Gd", "8f", 0.0858, 0.2433, 0.4993], ["B", "4e", 0, 0.8208, 0.25], ["B", "8f", 0.1185, 0.4637, 0.247], ["O", "4e", 0, 0.3692, 0.25], ["O", "8f", 0.0475, 0.0691, 0.8898], ["O", "8f", 0.1062, 0.3105, 0.7479], ["O", "8f", 0.1257, 0.409, 0.1058], ["O", "8f", 0.2205, 0.409, 0.3868]], "relaxed_in": "r²SCAN", "starting_structure": "a calculated one from the Materials Project"}, "ground_state": {"method": "r²SCAN", "program": "dft", "energy_above_hull_meV_per_atom": 0, "magnetic_order": "antiferromagnetic", "kind_of_order_is_decided_in_this_method": false}, "notes_on_the_results": {"notes": ["They are fitted to E = −Σ J e·e over pairs of unit vectors, so a positive J favours parallel spins. There are 16 couplings, out to 5.9 Å, which take in those of longer bonds. The fit misses the energies by 0.00 meV per spin, where those energies span 1.6 meV per spin.", "All of one atom's couplings add up to: Gd1 +0.03, Gd2 +1.21 meV. In such a sum each counts as positive where it favours this order. In the model, parallel spins lie 1.6 meV per spin above this order, with the structure held.", "Cooled in UppASD, the model ends in a spiral or canted state, 0.17 meV per spin below this order. That gain is 29.6% of the cooled state's energy. In that state the Gd1–Gd2 pairs at 3.78 Å that are parallel in this order have a mean cosine of −0.45, and the Gd1–Gd2 pairs at 3.86 Å that are parallel in this order have a mean cosine of −0.45.", "In a classical Monte Carlo (UppASD) the cooled state orders at 1.9 K, against 4.7 K in mean field. Since that state isn't the collinear order that was calculated, neither of its temperatures is given as a value. In one direction its order has next to no stiffness, since its layers or chains are hardly coupled or since couplings cancel, and a lone layer or chain of such spins never quite orders. So the Monte Carlo's figure is only an estimate: the temperature at which the order spreads across the finite sample that was simulated, or across one of its layers. Whether and where the real crystal orders would depend on its anisotropy and on quantum fluctuations, which are left out.", "The remaining notes are on the crystal's structure and ground state.", "The magnetic order is undecided, since the lowest states are too close to rank with confidence.", "The gap depends on the order: in r²SCAN and on the same k-points, another state, with a net moment of 2.3 μB per formula unit, has a gap that is 0.08 eV narrower."]}, "run_times": {"this_property": ["r²SCAN single point, 23 runs (spin-polarised): from 13 s (30 atoms, 30 k-points) to 67 s (60 atoms, 18 k-points) on 16 vCPUs (AMD EPYC), summing to 11 min.", "UppASD, classical Heisenberg Monte Carlo temperature scan with the model's ground state (6 spins and 52 couplings per cell, supercells of some thousands of spins): 42 s on 16 vCPUs (AMD EPYC).", "Together these used 3.1 vCPU-hours."]}}